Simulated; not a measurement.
{"subject": "Diffusion of one Ti adatom on Ge(100)-(2×1), with one H on each dimer atom", "series": ["Adatoms on Ge(100)-(2×1), with one H on each dimer atom, in which the adatom changes"], "substrate": "The cell has Ge₅₆H₂₄ and one adatom, in 11.31 × 11.31 Å at 90°, and is 26.2 Å high. The slab was cut from the bulk crystal, with 7 atomic layers and an H-capped back. The lowest 2 layers and their H are held. Its lattice constants are r²SCAN+rVV10's. The clean slab was relaxed in each semilocal method, also from one random shake, which found nothing lower by over 0.02 eV.", "method": {"r²SCAN+rVV10": "Plane-wave PAW in the DFT code, with a cutoff of 510 eV (the middle of a smooth one), 2 × 2 k-points shifted off Γ, Gaussian smearing of 0.01 eV extrapolated to zero, and a dipole correction. Spin is collinear, with a free moment. Each site and saddle is converged to 0.03 eV/Å on DFT's own forces, and each saddle's DFT curvature along its path is negative or nearly zero, unless a doubt says otherwise. Forces had an SCF tolerance of 1e-6 eV an atom, which is looser than the default. Each energy had the default, and the program's search for lower electronic states.", "rev-vdW-DF2": "Converged in the same way in the same cell, with a cutoff of 510 eV. Its points began at r²SCAN+rVV10's, and it had no search of its own for other sites or paths.", "PBEsol": "Converged in the same way in the same cell, with a cutoff of 510 eV. Its points began at r²SCAN+rVV10's, and it had no search of its own for other sites or paths.", "HSE06+D3(BJ)": "Single points on r²SCAN+rVV10's structures, at 510 eV, with the search for lower electronic states. D3 has its published weights, under which its coefficients can jump along a path, so the barriers are HSE06's without it. Only each route's highest saddle was repeated.", "search": "The learned potential PET-MAD-S v1.6.0, corrected to this case's 554 r²SCAN+rVV10 points, proposed the structures. From 16 unlike places it found 38 sites and traced 206 paths between sites. Exchange with the surface's atoms isn't covered. Every energy here is DFT's, but which sites a saddle joins, and the stability of each point in other directions, rest on that corrected potential. Two uncorrected potentials also relaxed starts on and between the surface's caps. DFT tried 4 proposals of theirs, which gave no site under the lowest until then. Routes that stop at a minimum beneath the surface weren't sought.", "left_out": "The energies have no zero-point or thermal part, and no spin–orbit coupling. The cell is neutral, and the surface has no defects but those named."}, "known_errors": ["Against 87 measured barriers on flat faces, mostly of metals, r²SCAN+rVV10's median error is 26% (0.08 eV), more often too high than too low, which misses our mark of 20%. Between cases that share an adatom or a substrate and differ by over 0.1 eV, it has the right order in 169 of 186 pairs, with a mean error of 47% of the mean difference. The measurements have errors too, and those of different laboratories sometimes differ severalfold. Only 9 of them aren't on metals (Ge(001), Si(001), TiO2(110), graphene), and there the median error is 31% (0.09 eV), or 26% in PBEsol.", "Against 26 measured adsorption energies of metal atoms, nearly all on metals, r²SCAN+rVV10's median error is 26% (0.53 eV; always guessing the measured median gives 15%), and it binds too strongly in 21. That misses our mark of 10%.", "A harder search from other starts, begun on another potential, was made for 19 random cases of this sort (4 slower ones, on the less symmetric faces above all, had not ended, and may do worse). It changed 1 of 18 barriers by over 0.03 eV (+0.12 eV), and 3 more had a value in only one of the searches. Rearranged structures are only met by chance, and it met one over 0.1 eV below the usual search's lowest in 4 of those cases. In one its lowest site was 0.1 eV (3%) lower.", "Thicker or wider slabs of this sort weren't tried with an adatom."], "meanings": "An adsorption energy is from the clean slab and the free atom, and is negative where the atom binds. A barrier for hopping is the highest saddle on the lowest route that was found from the adatom's lowest site to a copy of it, less that site's energy. A structure counts as rearranged, and not as a site, if an atom of the slab has left its place, or if the adatom lies over 2 Å below where it would touch the slab from above (by covalent radii). Hydrogen isn't counted in that height, and at a site the hydrogens may have turned, and one may have left its atom, by up to 4.2 Å.", "doubts": ["Some of these results are doubtful; see the notes after them."], "energies_eV": {"barrier for hopping, in any other direction": {"r²SCAN+rVV10": 0.78, "rev-vdW-DF2": 1.067, "PBEsol": 1.009, "HSE06": 0.553}, "adsorption energy": {"r²SCAN+rVV10": -3.08, "rev-vdW-DF2": -3.873, "PBEsol": -4.146, "HSE06+D3(BJ)": -2.774}, "adsorption energy in the rearranged structure": {"r²SCAN+rVV10": -3.81}}, "not_found": ["The barrier for hopping in the easiest direction isn't given in r²SCAN+rVV10, rev-vdW-DF2, PBEsol and HSE06, as r²SCAN+rVV10's lowest route runs below the site from which it starts, by 0.21 eV on the corrected potential, so the atom may be trapped on the way. That route's top lies 0.62, 0.80, 0.72 and 0.50 eV above the site."], "agreement_between_methods": ["The adsorption energy spans 1.372 eV among these 4 methods, or 40% of their mean size.", "They agree on the sign of each energy that more than one of them gives."], "routes_in_r²SCAN+rVV10": {"barrier for hopping, in any other direction": "The route runs across the dimer rows. On the corrected potential the route has 15 moves, of 0.2, 0.1, 0.2, 0.2, 1.0, 1.9, 2.1, 2.1, 1.9, 1.0, 0.2, 0.1, 0.2, 0.1 and 0.2 Å, and advances by (-5.7, 5.7) Å. A move of under 0.3 Å is the surface's own rearrangement, such as a dimer's flip. At its highest saddle it is mostly the surface's atoms that move."}, "sites_and_saddles_in_r²SCAN+rVV10": {"lowest site": {"nearest_neighbours_A": "1 H at 1.71, 1 Ge at 2.54, 1 Ge at 2.55, 1 Ge at 2.56, 1 Ge at 2.58, 1 Ge at 2.68, 1 Ge at 2.74", "height_over_the_clean_slab's_outermost_atom_A": -1.16, "most_displaced_atom_of_the_slab": "H, by 3.20 Å, with its neighbours 1 Ti at 1.71 Å", "adatom's_Bader_charge_e": 1.47, "adatom's_Hirshfeld_moment_muB": 0.0, "highest_filled_and_lowest_empty_level_at_the_sampled_k_points_from_the_vacuum_eV": {"r²SCAN+rVV10": [-5.26, -4.13], "HSE06+D3(BJ)": [-5.4, -3.78]}, "atoms_around_the_adatom_A": "Ti 0.00 0.00 0.00; H -0.38 0.71 1.51; Ge -2.54 0.06 -0.02; Ge 0.17 -2.54 -0.03; Ge 1.57 -1.12 -1.68; Ge 2.49 0.69 0.03; Ge -1.35 1.74 -1.54; Ge 0.60 2.66 -0.27; Ge 0.05 0.28 -3.03; H 0.17 3.29 1.07; H -3.46 0.97 0.83; H 1.33 -3.54 0.25"}, "saddle of the hop in the easiest direction, whose barrier isn't given": {"energy_over_the_lowest_site_eV": 0.622, "nearest_neighbours_A": "1 H at 2.09, 1 Ge at 2.52, 1 Ge at 2.57, 1 Ge at 2.61, 1 Ge at 2.68, 1 Ge at 2.72, 1 Ge at 2.83", "height_over_the_clean_slab's_outermost_atom_A": -1.09, "most_displaced_atom_of_the_slab": "H, by 1.86 Å, with its neighbours 1 Ge at 1.55 Å", "adatom's_Bader_charge_e": 1.28, "adatom's_Hirshfeld_moment_muB": 1.3, "cell's_moment_muB": 2.0, "highest_filled_and_lowest_empty_level_at_the_sampled_k_points_from_the_vacuum_eV": {"r²SCAN+rVV10": [-4.07, -3.71], "HSE06+D3(BJ)": [-4.25, -3.54]}, "adatom's_rough_share_of_the_motion_along_the_path": 0.02, "atoms_around_the_adatom_A": "Ti 0.00 0.00 0.00; H -1.79 -0.16 1.05; Ge -0.27 2.50 -0.02; Ge 2.55 -0.26 0.00; Ge -1.71 1.08 -1.65; Ge 1.24 -1.74 -1.62; Ge -2.56 -0.89 -0.23; Ge -0.76 -2.69 -0.40; Ge -0.19 -0.30 -3.07; H -0.44 -3.08 1.06; H -1.34 3.55 0.38; H 3.59 -1.32 0.45"}, "saddle of the hop in another direction": {"energy_over_the_lowest_site_eV": 0.78, "nearest_neighbours_A": "1 H at 1.74, 1 Ge at 2.53, 1 Ge at 2.66, 1 Ge at 2.74, 1 Ge at 2.83", "height_over_the_clean_slab's_outermost_atom_A": -1.4, "most_displaced_atom_of_the_slab": "H, by 2.85 Å, with its neighbours 1 Ti at 1.74 Å", "adatom's_Bader_charge_e": 1.25, "adatom's_Hirshfeld_moment_muB": 1.49, "cell's_moment_muB": 2.0, "highest_filled_and_lowest_empty_level_at_the_sampled_k_points_from_the_vacuum_eV": {"r²SCAN+rVV10": [-4.33, -3.66], "HSE06+D3(BJ)": [-4.64, -3.44]}, "adatom's_rough_share_of_the_motion_along_the_path": 0.15, "atoms_around_the_adatom_A": "Ti 0.00 0.00 0.00; H -1.47 -0.89 -0.24; Ge 1.50 -1.37 -1.51; Ge -0.02 0.36 -2.63; Ge -1.59 1.89 -1.18; Ge 0.35 -2.79 0.29; H 2.56 0.17 1.21; Ge 3.22 -0.19 -0.17; H -3.13 0.58 1.48; Ge -3.51 0.95 0.03; H -0.20 3.43 1.46; Ge -0.59 3.81 0.01"}, "other site 1": {"energy_over_the_lowest_site_eV": 0.015, "nearest_neighbours_A": "2 Ge at 2.58, 4 Ge at 2.62, 1 Ge at 2.92", "height_over_the_clean_slab's_outermost_atom_A": -1.35, "most_displaced_atom_of_the_slab": "H, by 1.67 Å, with its neighbours 1 Ge at 1.56 Å", "adatom's_Bader_charge_e": 1.41, "adatom's_Hirshfeld_moment_muB": 0.0, "highest_filled_and_lowest_empty_level_at_the_sampled_k_points_from_the_vacuum_eV": {"r²SCAN+rVV10": [-4.99, -4.14]}, "atoms_around_the_adatom_A": "Ti 0.00 0.00 0.00; Ge -1.45 1.45 -1.55; Ge 1.47 -1.47 -1.54; Ge 0.04 2.61 0.15; Ge -2.61 -0.04 0.15; Ge 2.61 0.05 0.14; Ge -0.05 -2.61 0.14; Ge 0.01 -0.01 -2.92; H 3.58 -1.03 0.70; H 1.03 -3.58 0.70; H -1.06 3.58 0.66; H -3.58 1.06 0.67"}, "other site 2": {"energy_over_the_lowest_site_eV": 0.107, "nearest_neighbours_A": "1 H at 1.71, 1 H at 1.92, 1 Ge at 2.53, 1 Ge at 2.54, 1 Ge at 2.62, 1 Ge at 2.64, 1 Ge at 2.74, 1 Ge at 2.89, 1 Ge at 2.95", "height_over_the_clean_slab's_outermost_atom_A": -1.25, "most_displaced_atom_of_the_slab": "H, by 3.20 Å, with its neighbours 1 Ti at 1.71 Å", "adatom's_Bader_charge_e": 1.49, "adatom's_Hirshfeld_moment_muB": 0.0, "highest_filled_and_lowest_empty_level_at_the_sampled_k_points_from_the_vacuum_eV": {"r²SCAN+rVV10": [-5.18, -4.1]}, "atoms_around_the_adatom_A": "Ti 0.00 0.00 0.00; H 0.35 -0.79 1.47; H 0.29 1.70 0.84; Ge 2.53 -0.10 0.08; Ge -1.67 1.11 -1.56; Ge -2.52 -0.73 0.12; Ge 1.33 -1.75 -1.47; Ge -0.62 -2.66 -0.17; Ge -0.64 2.82 0.05; Ge -0.10 -0.27 -2.94; H -0.21 -3.31 1.17; H 3.44 -1.06 0.88; Ge 1.23 3.78 -1.36"}, "rearranged structure": {"energy_over_the_lowest_site_eV": -0.729, "place": "beneath the surface", "nearest_neighbours_A": "2 H at 1.96, 2 Ge at 2.70, 2 Ge at 2.78, 4 Ge at 2.81, 1 Ge at 3.22", "height_over_the_clean_slab's_outermost_atom_A": -2.38, "most_displaced_atom_of_the_slab": "Ge, by 1.27 Å, with its neighbours 1 H at 1.65, 2 Ge at 2.55, 1 Ti at 2.78 Å", "adatom's_Bader_charge_e": 1.26, "adatom's_Hirshfeld_moment_muB": 1.34, "cell's_moment_muB": 2.0, "highest_filled_and_lowest_empty_level_at_the_sampled_k_points_from_the_vacuum_eV": {"r²SCAN+rVV10": [-4.3, -3.63]}, "atoms_around_the_adatom_A": "Ti 0.00 0.00 0.00; H -0.62 0.64 1.74; H 0.62 -0.64 1.74; Ge -1.42 -1.42 -1.80; Ge 1.42 1.42 -1.80; Ge 1.74 -1.75 1.28; Ge -1.75 1.75 1.28; Ge -2.80 0.00 -0.25; Ge 2.80 0.00 -0.25; Ge 0.00 -2.80 -0.25; Ge 0.00 2.80 -0.25; Ge 0.00 0.00 -3.22"}}, "clean_surface": {"band_edges_on_a_Γ_centred_2x2_mesh_from_the_vacuum_eV": {"r²SCAN+rVV10": [-4.9, -3.54], "HSE06+D3(BJ)": [-5.07, -3.34]}, "the_same_at_the_k_points_of_the_adatom's_runs,_which_can_miss_the_edges": {"r²SCAN+rVV10": [-4.93, -3.54], "HSE06+D3(BJ)": [-5.11, -3.32]}}, "free_atom": {"moment_muB": {"r²SCAN+rVV10": 4.0, "rev-vdW-DF2": 3.5, "PBEsol": 4.0, "HSE06+D3(BJ)": 2.0}, "note": "Each is that method's lowest state, while the real atom has 2 unpaired electrons (by ASE's table)."}, "notes_on_the_results": {"doubts": ["The search in r²SCAN+rVV10 ended with a site or path that DFT hadn't converged and that might change a barrier.", "The search in r²SCAN+rVV10 stopped at its limit of paths or time, with rival routes untraced, so a barrier may be too high.", "The search met a structure in which the atom has gone beneath the surface, or displaced or reacted with its atoms, and which is 0.73 eV lower in r²SCAN+rVV10. So any barriers are those of a metastable adatom, and the barrier to that structure, which wasn't calculated, may be lower.", "In r²SCAN+rVV10 a path between sites that is lower than the hop leads down into a rearranged structure, on the corrected potential. It wasn't counted as a hop, so the atom may well sink or react before it hops, and no rates are given.", "At the lowest site the atom lies within the top layers, with six or more of their atoms around it, so it is no ordinary adatom.", "At the lowest site one Ge–H bond has gone from 1.54 to 3.23 Å, with that H 1.71 Å from the adatom. So the adsorption energy includes a partial or whole reaction with the surface, and a hop may break and remake such bonds.", "In r²SCAN+rVV10 and HSE06+D3(BJ) the spin differs between a site and its saddle. The barrier assumes that it changes freely, and a crossing of the two states elsewhere on the path could lie higher.", "In r²SCAN+rVV10, rev-vdW-DF2, PBEsol and HSE06+D3(BJ) the spin differs between a site and its saddle. The barrier assumes that it changes freely, and a crossing of the two states elsewhere on the path could lie higher."]}, "run_times": ["r²SCAN+rVV10 relaxation of a clean slab (80 atoms): 104 s on 16 vCPUs (AMD EPYC).", "search for sites and paths on the learned potential PET-MAD-S v1.6.0 (81 atoms): 3,067 s on 8 vCPUs (Intel Xeon).", "r²SCAN+rVV10 single points that steer the search in the DFT code, 42 runs (81 atoms): 142 to 948 s each on 16 vCPUs (AMD EPYC, AMD EPYC 9755, Intel Xeon, Intel Xeon 6975P-C, Intel Xeon Platinum 8488C).", "search for sites and paths on the learned potential PET-MAD-S v1.6.0, corrected to the DFT points so far, 18 runs (81 atoms): 2,959 to 12,603 s each on 16 vCPUs (AMD EPYC, Intel Xeon).", "r²SCAN+rVV10 points that settle a minimum, and its search for lower states, in the DFT code, 4 runs (81 atoms): 441 to 1,283 s each on 16 vCPUs (AMD EPYC, Intel Xeon).", "r²SCAN+rVV10 points that settle a saddle, and its search for lower states, in the DFT code, 6 runs (81 atoms): 437 to 2,217 s each on 16 vCPUs (AMD EPYC, Intel Xeon).", "search for sites between the caps, on the learned potential PET-MAD-S v1.6.0 (81 atoms): 145 s on 16 vCPUs (AMD EPYC).", "search for sites between the caps, on the learned potential PET-OMat-S v1.0.0 (81 atoms): 91 s on 16 vCPUs (AMD EPYC).", "r²SCAN+rVV10 single points that steer the search in the DFT code, 100 runs (81 atoms): 12 to 36 s each on one H100.", "r²SCAN+rVV10 points that settle a minimum, and its search for lower states, in the DFT code, 6 runs (81 atoms): 33 to 62 s each on one H100.", "r²SCAN+rVV10 points that settle a saddle, and its search for lower states, in the DFT code, 34 runs (81 atoms): 32 to 286 s each on one H100.", "r²SCAN+rVV10 single point of a clean slab, with the search for lower states, in the DFT code (80 atoms): 138 s on 16 vCPUs (AMD EPYC).", "r²SCAN+rVV10 states of a free atom in the DFT code (1 atoms): 75 s on 8 vCPUs (AMD EPYC).", "r²SCAN+rVV10 single point of a clean slab, for its band edges, in the DFT code (80 atoms): 9 s on one H200.", "rev-vdW-DF2 relaxation of a clean slab, 2 runs (80 atoms): 44 to 374 s each on 16 vCPUs (AMD EPYC 9755, Intel Xeon 6975P-C).", "rev-vdW-DF2 single point of a clean slab, with the search for lower states, in the DFT code (80 atoms): 160 s on 16 vCPUs (AMD EPYC).", "rev-vdW-DF2 states of a free atom in the DFT code (1 atoms): 124 s on 8 vCPUs (AMD EPYC).", "rev-vdW-DF2 points that settle a saddle, and its search for lower states, in the DFT code, 3 runs (81 atoms): 34 to 78 s each on one H100.", "rev-vdW-DF2 points that settle a minimum, and its search for lower states, in the DFT code, 3 runs (81 atoms): 33 to 50 s each on one H100.", "PBEsol relaxation of a clean slab, 2 runs (80 atoms): 28 to 129 s each on 16 vCPUs (Intel Xeon).", "PBEsol single point of a clean slab, with the search for lower states, in the DFT code (80 atoms): 98 s on 16 vCPUs (Intel Xeon).", "PBEsol states of a free atom in the DFT code (1 atoms): 69 s on 8 vCPUs (AMD EPYC).", "PBEsol points that settle a saddle, and its search for lower states, in the DFT code, 3 runs (81 atoms): 56 to 61 s each on one H100.", "PBEsol points that settle a minimum, and its search for lower states, in the DFT code, 3 runs (81 atoms): 36 to 46 s each on one H100.", "HSE06+D3(BJ) single point of a clean slab, with the search for lower states, in the DFT code (80 atoms): 1,901 s on 32 vCPUs (AMD EPYC 9755).", "HSE06+D3(BJ) states of a free atom in the DFT code (1 atoms): 41 s on 8 vCPUs (AMD EPYC).", "HSE06+D3(BJ) single point of a clean slab, for its band edges, in the DFT code (80 atoms): 112 s on 32 vCPUs (AMD EPYC 9755).", "HSE06+D3(BJ) single points, with the search for lower states, in the DFT code (81 atoms): 169 s on one H100."]}